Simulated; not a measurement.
{"formula": "CdS", "space_group": "F-43m", "property": "the elastic constants, and the bulk, shear and Young's moduli", "method": {"name": "small strains, starting from the crystal as relaxed in vdW-DF2", "program": "VASP 6.6.1", "run_in": "vdW-DF2", "as_run": ["VASP strained the relaxed crystal, in vdW-DF2."], "in_general": "The cell is strained slightly along each independent direction, its atoms are relaxed, and the elastic constants are read from the stresses, in the ground state's own method and magnetic order. The moduli are Hill's means for a dense polycrystal at 0 K. They say how a perfect crystal gives at first, and nothing of when it yields or breaks. Our DFT code, VASP or ABINIT gives the forces and stresses, and our own scripts fit the constants to them. Outside our DFT code they also relax the atoms, and they correct VASP's stress for its cutoff."}, "notes": ["VASP strained the relaxed crystal, in vdW-DF2."], "structure": {"cell": {"a": 6.068}, "sites": [["Cd", "4a", 0, 0, 0], ["S", "4c", 0.25, 0.25, 0.25]], "relaxed_in": "vdW-DF2", "starting_structure": "a measured one from the Crystallography Open Database"}, "values": {"bulk_modulus_in_GPa": 46, "shear_modulus_in_GPa": 15, "Young's_modulus_in_GPa": 41}, "notes_on_the_results": {"notes": ["Elastic constants in GPa (atoms relaxed under strains of about 1%): C₁₁ = 57.5, C₁₂ = 40.6, C₄₄ = 22.5.", "A polycrystal, by Hill's mean: bulk modulus 46.2 GPa, shear modulus 15.2 GPa, Young's modulus 41.1 GPa, Poisson's ratio 0.35."]}, "run_times": {"this_calculation": ["The learned potential PET-OMat, finite-difference Hessian to precondition DFT's relaxation, 2 runs (2 atoms): 9 s each on 4 vCPUs (AMD EPYC).", "VASP, vdW-DF2 relaxation in a fixed cell for the elastic constants, 2 runs (2 atoms, 1,024 k-points, 3 steps): 54 to 71 s each on 16 vCPUs (AMD EPYC).", "Together these used 35 vCPU-minutes."]}}